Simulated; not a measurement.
{"fragment": "H", "formula": "H", "covered_by": "O*, 12 in the cell, or 8.9 a nm²", "face": "Ru(10-15)", "about": "Part of a network of reactions for the thermal atomic layer deposition of Ru on itself. The slab was cut from the crystal at rev-vdW-DF2's lattice (a = 2.711, c = 4.276 Å), and is 7.2 Å thick, with its lowest 50% of atoms held. It has narrow (0001) terraces, between steps of both close-packed sorts. In rev-vdW-DF2's tests of this slab with Cl, CO and an adatom, a finer k-mesh than the energies' moved an energy of adsorption by up to 0.01 eV (0.6%), a wider cell (where the site was the same) by 0.01 eV (0.6%), and more held layers by 0.13 eV (7.0%), where the percentages are of those energies' mean size.", "method": "Plane-wave PAW DFT in our DFT code. rev-vdW-DF2 made the structures and vibrations, from starts that learned potentials proposed, and r²SCAN+rVV10, optB88-vdW and RPBE are single points on those structures. optB88-vdW is close kin to rev-vdW-DF2, so their agreement shows little. RPBE has no dispersion, so it binds large fragments too weakly, to the slab and to each other. A star marks what is adsorbed. Energies are electronic, with no zero-point energy unless they say so. PET-MAD ran with D3 dispersion. The slab is Ru80, with its lowest 40 atoms held, in a cell of 1.35 nm² by 22.5 Å, with a dipole correction. Its k-mesh is 2×2 shifted for structures and 3×3 for energies, which are extrapolated from a Gaussian smearing of 0.2 eV. Each energy had a search for lower electronic states. rev-vdW-DF2's also tested for a magnet, and the other methods have spin only where it found one. In a bond or a structure the slab's atoms are marked (s) and the layer's (l), and z is from the slab's highest atom under the layer alone. Atoms count as bonded within 1.22 times the sum of their covalent radii plus 0.1 Å, and hollows of different stacking aren't told apart. Wavenumbers are with the slab held still, so by the reduced mass the stretch of a bond to one of its atoms is too low, by up to about half where that atom is much the lighter. The layer is held still too, so the stretch of a heavy atom's bond to one of its light atoms can be several times too low. The layer's copies are spectators, and whatever the equation names is added to them. Every structure has that same count, which stay whole on the slab but are arranged anew, and its energy is taken against the layer alone, as its own search arranged it, which needn't be the lowest way. What is added can squeeze the spectators into the rest of a small cell, which can cost more than on a wide face at this coverage. Only a metal atom that is added, bare or in a complex, may bond to spectators, and not if one of its ligands is their like. Any other bond to one counts as another species, and so as another step. Whether such a layer would form, or last at a process's temperature, isn't tested here.", "the_layer_alone_in_rev-vdW-DF2": {"copies_by_their_bonds": {"O to 3 Ru": 8, "O to 2 Ru": 4}}, "known_errors": ["Against 9 binding energies of H, O and small molecules on Ru, Rh and Ir, derived from measurements, the mean absolute error was 0.33 eV (29% of the mean size) in rev-vdW-DF2, 0.49 (43%) in r²SCAN+rVV10, 0.33 (29%) in optB88-vdW and 0.29 (25%) in RPBE. In rev-vdW-DF2, all of them were too strong. RPBE's error is mostly that of NH₃ and two alkanes, which it binds too weakly or not at all. In rev-vdW-DF2, 7 differences between them of over 0.2 eV (0.61 on average) were 25% off, and 100% had the right sign. So rev-vdW-DF2 missed our pass mark (0.2 eV and 25%, with differences under 50% off and 85% right in sign). Trends between faces are barely tested. No measured case had a halogen, a precursor or a large ligand, or was on Mo or a compound.", "That check is of clean faces. Among spectators only two values were checked, water's binding among O on Ru and CO's barrier to burning among O on Rh (with 0.44 of a layer, against the measured 0.5), and the mean absolute error was 0.18 eV (20% of the mean size) in rev-vdW-DF2, 0.33 (37%) in r²SCAN+rVV10, 0.18 (21%) in optB88-vdW and 0.27 (30%) in RPBE. These are too few for a pass.", "A lower arrangement may exist. A fragment that is no step's reactant has seldom had such a start.", "Of 161 random states and tops on covered faces, a search twice as long from another seed found one lower by over 0.1 eV for 29 (18%), by 1.12 eV at most, and only a higher one for 25. It found one for 1 of the 2 that had none.", "In 14 random cases with no spin in the narrower cells, VASP's r²SCAN+rVV10 gave the saddles' heights over their two ends within 0.008 eV of this program's on average (1.0% of their mean size), and 0.04 eV at worst."], "search": "The learned potential PET-MAD relaxed 64 starts, and then 32 changes to the lowest. Some were set aside, as it bonded to a spectator (4 starts). Another learned potential relaxed the lowest again. DFT relaxed 5 of the proposed structures.", "reaction": "0.5 H2(g) → H*", "its_energy_eV": {"covered": {"rev-vdW-DF2": -0.18, "r²SCAN+rVV10": -0.26, "optB88-vdW": -0.1, "RPBE": -0.01, "range": "0.25 eV, 182% of their mean size (0.16 eV without RPBE)", "signs": "too near zero to tell"}, "clean": {"rev-vdW-DF2": -0.64, "r²SCAN+rVV10": -0.76, "optB88-vdW": -0.61, "RPBE": -0.53}}, "rise_from_the_clean_face_eV": {"rev-vdW-DF2": 0.46, "r²SCAN+rVV10": 0.49, "optB88-vdW": 0.5, "RPBE": 0.52, "range": "0.06 eV, 12% of their mean size (0.04 eV without RPBE)", "signs": "agree"}, "in_rev-vdW-DF2": {"bonded": "H to 3 Ru", "bonded_on_the_clean_face": "H to 2 Ru", "bonds_to_the_slab_Å": {"H1–Ru(s)": [1.79, 1.9, 1.9]}, "bader_charge_e": -0.17, "work_function_eV": {"the_layer_alone": 6.38, "with_it": 6.38}, "wavenumbers_cm-1": "661 863 1271", "to_the_nearest_spectators_Å": ["H1–O(l) 2.74", "H1–O(l) 2.75", "H1–O(l) 2.91"], "structure_Å": "H1 0.00 0.00 -0.31; Ru(s) 1.07 0.11 -1.75; Ru(s) -1.25 1.25 -0.99; Ru(s) -0.95 -1.49 -0.99; O(l) -2.27 1.13 0.75; O(l) -1.97 -1.59 0.75; O(l) 2.38 0.26 1.34"}, "run_times": ["a search for a fragment's layers with the learned potential PET-MAD (112 atoms): 3,385 s on 16 vCPUs (AMD EPYC).", "anneals by molecular dynamics, and relaxations with a learned potential, and not DFT (92 atoms): 122 s on one shared H100.", "relaxations with a learned potential, and not DFT, 2 runs (92 to 93 atoms): 1 to 2 s each on one shared H100.", "rev-vdW-DF2 relaxation of a slab in our DFT code, 10 runs (92 to 93 atoms): 61 to 168 s each on 16 vCPUs (AMD EPYC, Intel Xeon).", "rev-vdW-DF2 single point on a slab in our DFT code, with a search for lower electronic states, 4 runs (92 to 93 atoms): 49 to 625 s each on 16 vCPUs (AMD EPYC, Intel Xeon).", "a search for a fragment's poses with the learned potential PET-MAD (81 atoms): 66 s on 16 vCPUs (AMD EPYC).", "a search for a fragment's poses among spectators with the learned potential PET-MAD (93 atoms): 165 s on 16 vCPUs (Intel Xeon).", "r²SCAN+rVV10 single point on a slab in our DFT code, with a search for lower electronic states, 2 runs (92 to 93 atoms): 227 to 301 s each on 16 vCPUs (AMD EPYC).", "optB88-vdW single point on a slab in our DFT code, with a search for lower electronic states, 2 runs (92 to 93 atoms): 90 to 114 s each on 16 vCPUs (AMD EPYC).", "RPBE single point on a slab in our DFT code, with a search for lower electronic states, 2 runs (92 to 93 atoms): 79 to 83 s each on 16 vCPUs (AMD EPYC, Intel Xeon).", "rev-vdW-DF2 force constants of an adsorbate by finite differences in our DFT code (93 atoms): 278 s on 16 vCPUs (Intel Xeon)."]}